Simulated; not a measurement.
{"formula": "C32H28Co3N6O10", "space_group": "P-1", "property": "magnetic ordering temperature, exchange couplings and magnons", "method": {"name": "r²SCAN+rVV10 fit to collinear orders' energies, with a classical Monte Carlo", "program": "The DFT code and UppASD 6.0.2", "known_error": "On insulators in our tests, it came within a quarter of the measured ordering temperature for 8 of 17, and was mostly too high."}, "notes": ["These values belong to the calculated collinear order, which may well not be the real one, and another order would have others.", "The couplings are from the energies of collinear orders, with the relaxed crystal held. 13 runs were made, in cells of up to 158 atoms. The k-meshes have 8 to 18 points.", "The Curie–Weiss temperature is much rougher than an ordering temperature, and can have the wrong sign where couplings compete.", "A coupling's neighbours are the number of such pairs that an atom of its first site has, on average.", "With the same couplings, quantum spins S would have mean-field and Curie–Weiss temperatures (S + 1)/S times as large as these classical ones.", "An element's sites are numbered as they come in the structure.", "The remaining notes are on the crystal's structure and ground state.", "Without a U, the gap in r²SCAN+rVV10 of a compound with moments on an open d shell can be several times too narrow.", "r²SCAN+rVV10 can choose the wrong magnetic order, or give one to a crystal that really has none."], "caution": "Some of these results are doubtful; see the notes after them.", "structure": {"cell": {"a": 8.19, "b": 9.892, "c": 10.139, "alpha": 88.75, "beta": 88.26, "gamma": 69.53}, "sites": [["N", "2i", 0.143, 0.7756, 0.0306], ["N", "2i", 0.3534, 0.8978, 0.4352], ["N", "2i", 0.4784, 0.0343, 0.7076], ["H", "2i", -0.0087, 0.7125, 0.9049], ["H", "2i", 0.0327, 0.728, 0.5998], ["H", "2i", 0.0486, 0.1146, 0.4939], ["H", "2i", 0.036, 0.4797, 0.6658], ["H", "2i", 0.1418, 0.2365, 0.7751], ["H", "2i", 0.1517, 0.4477, 0.9409], ["H", "2i", 0.2356, 0.1915, 0.2507], ["H", "2i", 0.222, 0.5505, 0.5022], ["H", "2i", 0.2743, 0.2249, 0.4137], ["H", "2i", 0.2716, 0.0848, 0.995], ["H", "2i", 0.2636, 0.9078, 0.5114], ["H", "2i", 0.3075, 0.8197, 0.1586], ["H", "2i", 0.4686, 0.5598, 0.2161], ["H", "2i", 0.4815, 0.6169, 0.5578], ["Co", "1a", 0, 0, 0], ["Co", "2i", 0.3565, 0.9179, 0.8045], ["C", "2i", 0.0283, 0.9107, 0.7033], ["C", "2i", 0.053, 0.159, 0.3946], ["C", "2i", 0.0999, 0.6738, 0.9712], ["C", "2i", 0.1661, 0.4048, 0.6429], ["C", "2i", 0.1859, 0.5278, -0.0069], ["C", "2i", 0.2228, 0.2698, 0.7042], ["C", "2i", 0.235, 0.1528, 0.3523], ["C", "2i", 0.2743, 0.7335, 0.1157], ["C", "2i", 0.2722, 0.4459, 0.5508], ["C", "2i", 0.3185, 0.484, 0.0839], ["C", "2i", 0.3635, 0.5897, 0.1466], ["C", "2i", 0.3695, 0.0064, 0.3584], ["C", "2i", 0.3898, 0.1766, 0.6703], ["C", "2i", 0.4096, 0.3261, 0.1098], ["C", "2i", 0.4394, 0.3542, 0.5173], ["C", "2i", 0.4954, 0.2198, 0.5792], ["O", "2i", 0.0511, 0.0482, 0.1904], ["O", "2i", 0.1774, 0.9175, 0.6707], ["O", "2i", 0.2229, 0.0268, 0.9443], ["O", "2i", 0.3634, 0.2358, 0.0527], ["O", "2i", 0.4669, 0.7079, 0.8075]], "relaxed_in": "r²SCAN+rVV10", "starting_structure": "a measured one from the Crystallography Open Database"}, "values": {"curie_temperature_K": null, "mean_field_temperature_K": null, "curie_weiss_temperature_K": -27, "model_keeps_the_order": true, "magnon_bandwidth_meV": null, "mean_spins_with_what_they_induce_μB": {"Co1": 3.0, "Co2": 3.0}, "chief_couplings": [{"pair": "Co1–Co2", "distance_Å": 3.34, "neighbours": 2, "spins": "opposed", "J_meV": -5.48}, {"pair": "Co2–Co2", "distance_Å": 6.69, "neighbours": 1, "spins": "parallel", "J_meV": 0.45}]}, "ground_state": {"method": "r²SCAN+rVV10", "program": "dft", "energy_above_hull_meV_per_atom": 164, "magnetic_order": "ferrimagnetic", "kind_of_order_is_decided_in_this_method": false}, "notes_on_the_results": {"notes": ["They are fitted to E = −Σ J e·e over pairs of unit vectors, so a positive J favours parallel spins. There are 6 couplings, out to 8.7 Å, which take in those of longer bonds. Of the couplings, 4 are too small to tell from none, and taken as none. The fit misses the energies by 0.11 meV per spin, where those energies span 7.5 meV per spin. So large a misfit could hide weak couplings that matter, so the results are rough.", "All of one atom's couplings add up to: Co1 +11.0, Co2 +5.93 meV. In such a sum each counts as positive where it favours this order. In the model, parallel spins lie 7.3 meV per spin above this order, with the structure held.", "In the model this order is stable against every small turn, so no spiral, canting or other order lies lower.", "In a classical Monte Carlo (UppASD) it is disordered even at a twenty-fifth of the 31 K of mean field, so no ordering temperature or magnons are given. Its couplings of over a twentieth of the strongest join the spins only into small groups. In a ferrimagnet the Curie–Weiss temperature describes only the susceptibility far above the transition, and says little about the transition itself.", "The remaining notes are on the crystal's structure and ground state.", "The magnetic order is undecided, since the lowest states are too close to rank with confidence.", "The gap depends on the order: in r²SCAN+rVV10 and on the same k-points, another state, with opposed spins and no net moment, has a gap that is 0.06 eV wider."]}, "run_times": {"this_property": ["r²SCAN+rVV10 single point, 13 runs (spin-polarised): from 24 s (79 atoms, 18 k-points) to 60 s (158 atoms, 8 k-points) on 16 vCPUs (AMD EPYC), summing to 8.9 min.", "UppASD, classical Heisenberg Monte Carlo temperature scan with the model's ground state and spin waves (3 spins and 3 couplings per cell, supercells of some thousands of spins): 6 s on 16 vCPUs (AMD EPYC).", "Together these used 2.4 vCPU-hours."]}}